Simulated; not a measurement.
{"formula": "Mn2VS4", "space_group": "P-1", "property": "relaxed structure and formation energy", "method": {"name": "r²SCAN", "program": "dft", "known_error": "On magnetic metals in our tests, it missed measured formation enthalpies by 0.08 eV per atom and volumes by 2% on average. Its competing phases and elements may have used any of our builds. Put on one zero, their energies agreed within 0.13 meV per atom in nine of ten, but about one magnetic run in fifty ended in another state."}, "notes": ["A learned potential took the relaxation's first steps, and DFT finished it. No distortion of lower symmetry was looked for, except any that an order of spins or orbitals brings, so the crystal may be unstable against one.", "The hull is built from a list of measured and predicted phases of these elements, in the same method. Most of those were relaxed by a learned potential and then loosely by DFT, which in a few left the potential's cell as it was.", "In our tests the cohesive energies of 22 transition metals missed by 0.4 eV per atom on average, and a compound carries its elements' errors in proportion.", "A label such as S1 counts that element's sites, in the structure's order.", "Our list of phases has no other structure of this formula, so none was compared.", "r²SCAN can give a metal moments that are too large, or that the real one lacks, and can choose the wrong order."], "caution": "Some of these results are doubtful; see the notes after them.", "structure": {"cell": {"a": 3.601, "b": 6.065, "c": 6.435, "alpha": 63.72, "beta": 76.23, "gamma": 85.31}, "sites": [["Mn", "2i", 0.309, 0.2874, 0.4661], ["V", "1a", 0, 0, 0], ["S", "2i", 0.1071, 0.4435, 0.7527], ["S", "2i", 0.3919, 0.0386, 0.2544]], "relaxed_in": "r²SCAN", "before_relaxation": {"source": "a calculated one from the Open Quantum Materials Database", "space_group": "C2/m", "cell": {"a": 12.353, "b": 3.318, "c": 5.97, "beta": 117.88}, "sites": [["Mn", "4i", 0.2554, 0, 0.2915], ["V", "2a", 0, 0, 0], ["S", "4i", 0.1173, 0, 0.4509], ["S", "4i", 0.3653, 0, 0.0297]]}}, "values": {"formation_energy_eV_per_atom": -1.05, "energy_above_hull_meV_per_atom": 42, "cohesive_energy_eV_per_atom": 4.33, "band_gap_eV": 0.0, "states_at_fermi_level_per_eV_per_atom": 0.19, "unenhanced_sommerfeld_coefficient_mJ_per_K2_per_mol_of_atoms": 0.44, "density_g_per_cm3": 3.92, "volume_Å3_per_atom": 17.48, "magnetic_order": "antiferromagnetic", "kind_of_order_is_decided_in_this_method": true, "net_moment_μB_per_formula_unit": 0.0, "dimensions_of_bonding": 3, "is_polar": false, "nearest_neighbours_Å": {"Mn–S": 2.34, "V–S": 2.45}, "neighbours": {"Mn": "6 S (5 at 2.34 to 2.49 and 1 at 3.00 Å) and 1 V at 3.05 Å [MnS₆ octahedron, uneven bonds, angles 82 to 99°]", "V": "6 S (2 at 2.45, 2 at 2.47 and 2 at 2.49 Å) and 2 Mn at 3.05 Å [VS₆ octahedron, angles 85 to 95°]", "S1": "3 Mn (1 at 2.34, 1 at 2.37 and 1 at 2.49 Å) and 1 V at 2.45 Å", "S2": "3 Mn (1 at 2.39, 1 at 2.40 and 1 at 3.00 Å) and 2 V at 2.47 and 2.49 Å"}, "shortest_distances_of_other_pairs_Å": {"Mn–Mn": 3.25, "V–V": 3.6}, "lowest_mixture_of_other_formulas": [{"formula": "MnV4S8", "space_group": "P-1", "share_of_atoms": 0.464, "formation_energy_eV_per_atom": -1.138, "structure_is_by_analogy": true}, {"formula": "MnS", "space_group": "F-43m", "share_of_atoms": 0.429, "formation_energy_eV_per_atom": -1.12, "structure_is_from": "the Materials Project"}, {"formula": "MnS2", "space_group": "P-3m1", "share_of_atoms": 0.107, "formation_energy_eV_per_atom": -0.782, "structure_is_by_analogy": true}], "energy_above_that_mixture_meV_per_atom": 42}, "notes_on_the_results": {"notes": ["The states at the Fermi level are averaged over about 0.1 eV. Its bands overlap so little that this average may be what gives it most of them, so they and the Sommerfeld coefficient are only rough.", "The crystal's relaxation began in space group C2/m with 7 atoms in the primitive cell, and didn't keep that symmetry.", "Through its 6 S, Mn shares a face with 1 V, edges with 6 Mn, and corners with 6 V. Through its 6 S, V shares faces with 2 Mn, edges with 2 V, and corners with 12 Mn.", "The formation energy is relative to antiferromagnetic δ-Mn (lower in r²SCAN than its usual form), bcc V and orthorhombic S₈.", "The MnS in the mixture lies 45 meV per atom below its usual form, which is in space group Fm-3m (COD 9008675).", "Against the structure on which the magnetic orders were first compared, the lowest one's relaxation strains the crystal by up to 6.4% and shifts atoms by up to 0.15 Å.", "It has no gap, as the valence and conduction bands overlap, by at least 0.15 eV.", "Its bands, in r²SCAN, touch or overlap only slightly, and that functional can close a real gap."]}, "run_times": {"relaxation_and_ground_state": ["The learned potential PET-OMat, first guess at the structure, which DFT may not use (7 atoms): 7 s on 4 vCPUs (AMD EPYC).", "r²SCAN single point, 13 runs (7 atoms, spin-polarised): from 11 s (96 k-points) to 53 s (288 k-points, light settings) on 4 vCPUs, summing to 4.6 min.", "r²SCAN single point, 24 runs (spin-polarised): from 6 s (14 atoms, 144 k-points, light settings) to 25 s (7 atoms, 768 k-points) on 16 vCPUs, summing to 4.8 min.", "r²SCAN relaxation, 10 runs (spin-polarised): from 14 s (7 atoms, 324 k-points, 4 steps) to 74 s (14 atoms, 6×6×6 k-mesh, 11 steps) on 16 vCPUs (AMD EPYC), summing to 5.2 min.", "r²SCAN single point with band energies, 3 runs (14 atoms, 392 k-points, spin-polarised): from 24 s (bands at 30 k-points) to 39 s (bands at 484 k-points) on 16 vCPUs (AMD EPYC), summing to 91 s.", "Together these used 3.4 vCPU-hours."]}}